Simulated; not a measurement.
{"formula": "Ba4Mn3CmO12", "space_group": "C2/m", "property": "electric field gradients and quadrupole couplings", "method": {"name": "r²SCAN+U (U = 1.7 eV on Mn)", "program": "dft", "known_error": "In our tests on 74 crystals, none a known magnet or with a U, 83 quadrupole couplings lay typically 10% from the measured ones, but small ones can be far off, and in four salts with nearly degenerate d orbitals Fe's Mössbauer splittings were mostly 1.6 to 3 times too large."}, "notes": ["The gradients are for atoms at rest. Vzz is the tensor's principal value of largest size. A coupling is the size of eQVzz/h, for the isotope's tabulated quadrupole moment Q (Stone, IAEA, INDC(NDS)-0833, 2021). A site's number counts its element's sites in the structure's order.", "Spin–orbit coupling is left out, which can move the gradients at and beside Cm. In our tests it moved some heavy elements' by next to nothing, and Bi's in Bi₂Se₃ by over half.", "The gradients are those of the magnetic state, whose order, uneven filling of the orbitals or slight distortion can give a site a gradient or an asymmetry that the structure's symmetry forbids. Where it makes a site's atoms differ, the largest is given. An NQR line leaves out the hyperfine field of that order, which would split it.", "The remaining notes are on the crystal's structure and ground state.", "Nearly all the compounds of Cm from which the hull is built are copies of like elements' compounds, so a missing competing phase is likelier than usual.", "In our tests on oxides, the gap in r²SCAN with a U missed measured ones by 0.5 eV on average, and was about as often too wide as too narrow.", "r²SCAN+U can choose the wrong magnetic order, or give one to a crystal that really has none."], "caution": "The crystal's structure or ground state is in some doubt; see the notes after the results.", "values": {"sites": {"Ba1": {"Vzz_1e21_V_per_m2": 3.78, "asymmetry": 0.14, "isotope": "137Ba", "quadrupole_coupling_size_MHz": 21.5, "highest_NQR_line_MHz": 10.8}, "Ba2": {"Vzz_1e21_V_per_m2": 6.57, "asymmetry": 0.34, "isotope": "137Ba", "quadrupole_coupling_size_MHz": 37.5, "highest_NQR_line_MHz": 19.1}, "Mn1": {"Vzz_1e21_V_per_m2": -1.67, "asymmetry": 0.72, "Vzz_axis": "at 46° to its shortest bond (to O)", "isotope": "55Mn", "quadrupole_coupling_size_MHz": 13.3, "highest_NQR_line_MHz": 3.68}, "Mn2": {"Vzz_1e21_V_per_m2": 2.21, "asymmetry": 0.35, "Vzz_axis": "towards a neighbouring O", "isotope": "55Mn", "quadrupole_coupling_size_MHz": 17.7, "highest_NQR_line_MHz": 5.18}, "Cm": {"Vzz_1e21_V_per_m2": null}, "O1": {"Vzz_1e21_V_per_m2": -7.63, "asymmetry": 0.24, "isotope": "17O", "quadrupole_coupling_size_MHz": 4.72, "highest_NQR_line_MHz": 1.4}, "O2": {"Vzz_1e21_V_per_m2": 8.14, "asymmetry": 0.04, "isotope": "17O", "quadrupole_coupling_size_MHz": 5.04, "highest_NQR_line_MHz": 1.51}, "O3": {"Vzz_1e21_V_per_m2": 6.08, "asymmetry": 0.26, "isotope": "17O", "quadrupole_coupling_size_MHz": 3.76, "highest_NQR_line_MHz": 1.11}, "O4": {"Vzz_1e21_V_per_m2": -6.75, "asymmetry": 0.11, "isotope": "17O", "quadrupole_coupling_size_MHz": 4.18, "highest_NQR_line_MHz": 1.25}}}, "structure": {"cell": {"a": 10.034, "b": 5.837, "c": 10.109, "beta": 109.38}, "sites": [["Ba", "4i", 0.2125, 0, 0.6523], ["Ba", "4i", 0.3725, 0, 0.107], ["Mn", "2a", 0, 0, 0], ["Mn", "4i", 0.0938, 0, 0.262], ["Cm", "2d", 0, 0.5, 0.5], ["O", "4i", 0.0976, 0, 0.867], ["O", "4i", 0.2928, 0, 0.3547], ["O", "8j", 0.0595, 0.2315, 0.3727], ["O", "8j", 0.1179, 0.2191, 0.1232]], "relaxed_in": "r²SCAN+U (U = 1.7 eV on Mn)", "starting_structure": "a guess, made by putting other elements into another crystal's structure, with its cell estimated from like compounds, by learned potentials and a fit to DFT's volumes"}, "ground_state": {"method": "r²SCAN+U", "program": "dft", "energy_above_hull_meV_per_atom": 0, "magnetic_order": "antiferromagnetic", "kind_of_order_is_decided_in_this_method": false}, "notes_on_the_results": {"notes": ["In 10²¹ V/m², Vzz comes out as +14.3 (asymmetry 0.20) at Cm. That isn't given as a value, since the f shell may be partly filled, and this calculation can't be relied on for which of its orbitals are filled.", "By Löwdin's projections, Mn1's d orbitals hold 5.05 electrons, and dxy + dx²−y² − (dxz + dyz)/2 − dz² is 0.00, with z along the axis of Vzz; Mn2's d orbitals hold 5.01 electrons, and dxy + dx²−y² − (dxz + dyz)/2 − dz² is +0.04, with z along the axis of Vzz. These counts move charge from anions to cations, so they compare only between sites with like neighbours, and to about 0.03 electron. A positive imbalance makes Vzz more positive, but uneven p orbitals, which aren't counted, often outweigh it.", "The remaining notes are on the crystal's structure and ground state.", "The crystal's relaxation began in space group R-3m with 20 atoms in the primitive cell, and didn't keep that symmetry.", "The magnetic order is undecided, since the order that was lowest in rougher runs has no final run on this structure.", "The pattern of the opposed spins is in doubt, since the order that was lowest in rougher runs seems to lack a change of structure by which the ground state gained.", "The electrons with a U may settle in several states, and this is the lowest that a search found in this cell.", "The ground state's band edges weren't searched for again with spin–orbit coupling, so its gap with that may be too wide."]}, "run_times": {"this_property": ["r²SCAN+U single point with electric field gradients (40 atoms, 196 k-points, spin-polarised): 6.3 min on 16 vCPUs (Intel Xeon).", "r²SCAN+U single point (40 atoms, 196 k-points, spin-polarised): 7.5 min on 16 vCPUs (Intel Xeon).", "Together these used 3.7 vCPU-hours."]}}